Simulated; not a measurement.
{"formula": "Na4TeO5", "space_group": "P-1", "property": "large polarons", "method": {"name": "r²SCAN, by Fröhlich's model and Feynman's solution of it, from the band masses, the Born charges and the vibrations at Γ", "program": "dft", "known_error": "In our tests on six simple semiconductors and halides, the electrons' coupling lay within 20% of the value that follows from measurements in five (listed by Devreese, arXiv:cond-mat/0004497) and was half of it in CuCl (whose measured phonon we took from memory), and holes, edges of d or f bands and compounds of Pb, Bi or Po weren't tested."}, "notes": ["Spin–orbit coupling is left out. Where an edge is made of the levels of Te, other than s levels, it can change that carrier's mass severalfold, and the other values change with the mass.", "Masses are in electron masses, at the polar phonons' energy from each band edge, and α is the Fröhlich coupling. The model leaves out short-range forces, which can trap a carrier whatever its α.", "Here k is in the reciprocal vectors of the cell that is given.", "The remaining notes are on the crystal's structure and ground state.", "The gap in r²SCAN is typically 20 to 30% too narrow, by our tests."], "values": {"electron_frohlich_coupling": 3.61, "electron_polaron_binding_meV": 151, "electron_polaron_mass_m_e": 1.1, "hole_frohlich_coupling": 18.1, "hole_polaron_binding_meV": null, "hole_polaron_mass_m_e": null, "mean_longitudinal_polar_phonon_meV": 40}, "structure": {"cell": {"a": 5.673, "b": 5.7, "c": 8.502, "alpha": 101.64, "beta": 108.89, "gamma": 102.53}, "sites": [["Na", "1a", 0, 0, 0], ["Na", "1g", 0, 0.5, 0.5], ["Na", "2i", 0.1878, 0.4825, 0.9009], ["Na", "2i", 0.1969, 0.0031, 0.4009], ["Na", "2i", 0.3833, 0.5038, 0.3035], ["Te", "2i", 0.4011, 0.9944, 0.7967], ["O", "2i", 0.0659, 0.7771, 0.7603], ["O", "2i", 0.2428, 0.2099, 0.6861], ["O", "2i", 0.2579, 0.7862, 0.1541], ["O", "2i", 0.4096, 0.7752, 0.5979], ["O", "2i", 0.4239, 0.1933, 0.0378]], "relaxed_in": "r²SCAN", "starting_structure": "a measured one from the Crystallography Open Database"}, "ground_state": {"method": "r²SCAN", "program": "dft", "energy_above_hull_meV_per_atom": 0, "magnetic_order": "none"}, "notes_on_the_results": {"notes": ["ε∞ is 2.86 and ε₀ is 12.4, and 1/ε∞ − 1/ε₀, as a mean over directions, is 0.260. The longitudinal polar modes that screen most lie between 9 and 87 meV. One mean stands for them only roughly.", "Electrons, at Γ: the conductivity mass is 0.47, and α uses ⟨√m⟩² = 0.46. Summed over the polar modes, α is 3.61, and with a mean phonon of 40 meV the length √(ħ/2mω) is 14.4 Å. The polaron is bound by 151 meV, and its mass is 1.1.", "Holes, at a point near k = (0.35, −0.57, 0.19): the conductivity mass is 15, and α uses ⟨√m⟩² = 12. Summed over the polar modes, α is 18.08, and with a mean phonon of 41 meV the length √(ħ/2mω) is 2.7 Å. The polaron is bound by 1530 meV, and its mass is 33000. With the band's anisotropy, the coupling adds to the polaron's mass, to first order, as α = 21.90 would in a round band. By direction and band, the masses run from about 6.2 to 26 or more, so one mass stands for them only roughly. The polaron's binding and mass count as no value, since so strongly coupled a carrier may well trap itself and hop, which a large polaron's model doesn't describe. Many carriers would lie further from the edge than the band was followed, so the conductivity mass and the polaron's mass are rough.", "Each band within 0.12 eV of an edge is calculated out to 0.4 Å⁻¹ from it, and interpolated smoothly between the calculated directions. The conductivity mass is from the carriers' mean squared speed in those bands, by Boltzmann's weights. Their kT is set to two fifths of the phonons' energy, so that a parabolic band's current would be carried at that energy.", "For the coupling and the range of masses, a band is taken as a parabola in each direction, which understates α and the polaron's mass where it flattens further out. Where it doesn't reach the phonons' energy, the parabola is fitted where it comes nearest to that, and is rough. In the coupling, a split-off band counts by its Boltzmann factor at 300 K, or is left out if it's over 0.04 eV away and flat in some direction. A polaron's mass is the conductivity mass times the factor that Feynman's whole solution gives for the ellipsoid that best fits its band."]}, "run_times": {"this_property": ["r²SCAN DFPT Γ-point phonons, permittivity and Born charges with their ground state (20 atoms, 48 k-points, further k-points of its own for the field's response): 1.9 min on 16 vCPUs (Intel Xeon).", "r²SCAN single point with band energies, 4 runs (20 atoms, 48 k-points): from 9 s (bands at 15 k-points) to 30 s (bands at 393 k-points) on 16 vCPUs (Intel Xeon), summing to 65 s.", "r²SCAN single point with band energies, 2 runs (20 atoms, 48 k-points): 21 s (bands at 1 k-point) and 24 s (bands at 8 k-points) on 4 vCPUs (Intel Xeon).", "Together these used 50 vCPU-minutes."]}}